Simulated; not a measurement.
{"formula": "Tb5Dy3N8", "space_group": "R-3m", "property": "refractive index and optical absorption", "method": {"name": "r²SCAN by independent particles, moved to HSE06's gap, without excitons, local fields, phonons or spin–orbit coupling", "program": "our DFT code", "known_error": "We have no test with 4f electrons held in the core, and in our tests on 54 other crystals with direct gaps over 1.2 eV, it missed the refractive index measured below the gap by 3% on average."}, "notes": ["The onsets share the error of HSE06's gap. In our tests on six semiconductors with 4f electrons in the core, HSE06's gap was narrower than the measured one, mostly an edge of absorption, by 0.35 eV on average and by up to 0.6.", "The remaining notes are on the crystal's structure and ground state.", "Tb and Dy are calculated as trivalent, with their 4f electrons held in the core, so those moments and levels are left out. Their PAW files are pslibrary's, regenerated with an added f projector that was set by agreement with VASP."], "caution": "Some of these results are doubtful; see the notes after them.", "values": {"refractive_index_at_long_wavelengths": 3.18, "electronic_permittivity": 10.1, "refractive_index_at_589_nm": 2.87, "birefringence_at_long_wavelengths": 0.001, "birefringence_at_589_nm": 0.004, "abbe_number": null, "onset_of_direct_absorption_at_1_per_μm_eV": 1.08, "onset_above_band_gap_eV": 0.27, "onset_of_direct_absorption_at_10_per_μm_eV": 1.22, "direct_absorption_at_589_nm_per_μm": 22, "efficiency_of_an_ideal_solar_cell_0.5_μm_thick_by_direct_absorption_percent": 21.7}, "structure": {"cell": {"a": 6.946, "c": 17.016}, "sites": [["Tb", "3a", 0, 0, 0], ["Tb", "3b", 0, 0, 0.5], ["Tb", "9d", 0.5, 0, 0.5], ["Dy", "9e", 0.5, 0, 0], ["N", "6c", 0, 0, 0.2505], ["N", "18h", 0.1663, 0.8337, 0.5837]], "relaxed_in": "r²SCAN", "starting_structure": "a calculated one from the Alexandria database"}, "ground_state": {"method": "r²SCAN", "program": "our DFT code", "energy_above_hull_meV_per_atom": 1, "magnetic_order_without_4f_moments": "none"}, "notes_on_the_results": {"notes": ["Every transition is moved up by 0.48 eV, which makes the least direct gap 0.81 eV, as in HSE06. That is also its band gap.", "The transition across r²SCAN's least direct gap, at Γ, is forbidden or nearly so: its Kane energy 2|p|²/m is under 0.01 eV. The first transition at that point whose mean Kane energy is 1 eV or more lies 0.33 eV higher.", "Up to 8 eV, the mean ε₂, smoothed by 0.1 eV, has a peak of 6.8 at 1.5 eV.", "Light of 589 nm lies above the direct gap, so the index there is the real part of a complex one, which we haven't tested and which can change fast with the wavelength. The mean index doesn't rise from 656 nm to 486, where it is 2.99 and 2.70, so it has no Abbe number.", "Sunlight (AM1.5G) offers 53.7 mA/cm² above the band gap of 0.81 eV, of which a film 500 nm thick on a mirror, with no reflection at its front, absorbs 44.9. With only the radiative loss of a perfect absorber with that gap, a film's efficiency would be 21.7%. That is as uncertain as the absorption near the edge.", "The shift exceeds the gap that it corrects, so the strength of the absorption near the edge is uncertain. The 4f electrons of Tb and Dy are held in the core, so every transition from or to them is missing, and the real crystal can absorb light below these onsets.", "The remaining notes are on the crystal's structure and ground state.", "In r²SCAN, a gap as narrow as this crystal's is often half the real one, or less."]}, "run_times": {"this_property": ["Our DFT code, HSE06 single point (16 atoms, 4×4×4 k-mesh): 49 s on 16 vCPUs (Intel Xeon).", "Our DFT code, r²SCAN single point with independent-particle optics (16 atoms, 5×5×5 k-mesh, 155 bands, k·p interpolation between the k-points): 2.7 min on 4 vCPUs (Intel Xeon).", "Our DFT code, r²SCAN single point with independent-particle optics (16 atoms, 5×5×5 k-mesh, 1 k-point for the optics, 59 empty bands): 23 s on 4 vCPUs (Intel Xeon).", "Together these used 25 vCPU-minutes."]}}